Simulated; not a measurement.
{"subject": "Segregation of H as an interstitial to the Σ5 (210)[001] symmetric tilt boundary of TiN (rock salt)", "series": ["Guests as interstitials at the Σ5 (210)[001] symmetric tilt boundary of TiN (rock salt), in which the guest changes", "H as an interstitial at the grain boundaries of TiN (rock salt), in which the boundary changes"], "method": "Plane-wave PAW r²SCAN, at a cutoff of 510 eV, with no spin–orbit coupling, zero-point energy or entropy. The periodic cell has 208 sites and one guest for every 0.80 nm² of the boundary, 8.5 Å from its images. Its size is fixed, and its second boundary, whose atoms are held, is 13.3 Å away. The learned potential PET-MAD proposed forms at the boundary from 52 starts. r²SCAN relaxed 3 of those forms, mostly the likeliest to be lowest. The perfect crystal, in a cell of 128 sites, was searched likewise. Throughout, the perfect crystal included, the guest is an added atom. It may prefer another sort of site, which isn't compared here. A guest beside a vacancy wasn't tried, and a large one may lie lower there. Relaxations ran to 0.015 eV/Å, looser than the program's default, on 5 k-points with a Gaussian smearing of 0.25 eV. Each energy is a single point on 28 k-points, at a smearing of 0.15 eV, with a search for lower electronic states, extrapolated to no smearing. In those the program solves a few k-points and interpolates to the rest, which isn't its default, and the search's trials take a coarser mesh. The other cells' meshes are about as dense. The other methods are such single points on r²SCAN's lowest structures, scaled to their own volume of TiN: PBEsol (480 eV, lengths × 0.9931) and RPBE (480 eV, lengths × 1.01). Neighbours are an element's atoms up to 1.25 times as far as its nearest. A segregation energy is a form's energy less that of the guest's lowest form in the perfect crystal, so a negative one means that the boundary binds it. Whether the guest would dissolve or precipitate isn't tested.", "known_errors": "In our tests on 6 cases in conducting compounds, twice the area moved the lowest segregation energy by 0.03 eV on average (3% of the mean size, and at most 0.05 eV), and the change in the work of separation by 0.02 eV on average (2% of the mean size, and at most 0.03 eV). Harder searches on other potentials found a form over 0.05 eV lower, in the bulk or at the boundary, in 1 of 20 random cases, and on the faces in 1 of 20. The wider cells were of NiAl, RuAl and TiN, the searches were in those, ZrN and TaN, and neither had a silicide or an antisite. An added guest in a conducting compound has many forms. ", "lab_check": "Too few measurements could be compared to pass or fail our segregation energies in conducting compounds. Against the only one, a loosely measured free energy in NiAl, r²SCAN bound the guest too strongly, by 438% of the measured size.", "clean_boundary": {"method": "r²SCAN", "crystal": "rock salt", "sigma": 5, "disorientation_deg": 36.87, "energy_J_m2": 1.81, "excess_volume_A": 0.96, "work_of_separation_J_m2": 2.73, "roomiest_hole_radius_A": 2.38, "roomiest_hole_radius_in_the_bulk_A": 1.83, "repeat_in_coincidence_cells": 1, "found_by": "A search of 659 trials on interatomic potentials, ranked by the learned PET-MAD, varied the grains' slide, the boundary's number of atoms and its repeat, at the crystal's composition. r²SCAN relaxed the lowest candidates, and this is the lowest of those that ended soundly, or the simplest that ties with it."}, "in_the_perfect_crystal": [{"form": "interstitial", "r²SCAN": {"nearest_site_of_the_clean_cell_A": 1.83, "guest_to_neighbours_A": {"Ti": [1.79, 1.79, 1.79, 1.79], "N": [1.96, 1.96, 1.96, 1.96]}, "guest_Voronoi_volume_A3": 5.6, "largest_move_of_the_host_A": 0.12, "guest_Bader_charge_e": -0.38}}, {"form": "interstitial", "r²SCAN": {"nearest_site_of_the_clean_cell_A": 0.99, "guest_to_neighbours_A": {"N": [1.04]}, "guest_Voronoi_volume_A3": 6.2, "largest_move_of_the_host_A": 0.18, "guest_Bader_charge_e": 0.19, "above_the_lowest_eV": 0.12}}], "at_the_boundary": [{"form": "interstitial, 0.5 Å from the plane", "such_places_per_nm2": 9.99, "r²SCAN": {"nearest_site_of_the_clean_cell_A": 1.9, "guest_to_neighbours_A": {"Ti": [1.82, 1.91], "N": [2.45, 2.54, 2.6, 2.77, 2.77, 2.87, 2.87, 2.91]}, "guest_Voronoi_volume_A3": 13.8, "largest_move_of_the_host_A": 0.14, "guest_Bader_charge_e": -0.56, "segregation_energy_eV": -2.8}}, {"form": "interstitial, 0.9 Å from the plane", "such_places_per_nm2": 9.99, "r²SCAN": {"nearest_site_of_the_clean_cell_A": 1.14, "guest_to_neighbours_A": {"N": [1.04]}, "guest_Voronoi_volume_A3": 13.1, "largest_move_of_the_host_A": 0.17, "guest_Bader_charge_e": 0.35, "segregation_energy_eV": -1.35}}, {"form": "interstitial, 0.8 Å from the plane", "such_places_per_nm2": 9.99, "r²SCAN": {"nearest_site_of_the_clean_cell_A": 1.22, "guest_to_neighbours_A": {"N": [1.04]}, "guest_Voronoi_volume_A3": 12.0, "largest_move_of_the_host_A": 0.18, "guest_Bader_charge_e": 0.36, "segregation_energy_eV": -1.3}}], "lowest_form": {"segregation_energy_eV": {"r²SCAN": -2.8, "PBEsol": -2.52, "RPBE": -2.5}, "agreement": "The methods agree on the sign. In r²SCAN, PBEsol and RPBE the boundary binds the guest. They span 0.30 eV, or 11% of the largest."}, "cohesion": {"method": "The cell is parted at the weakest cut that was found for the clean boundary (others may be as weak) by 13 Å of vacuum, with a dipole correction, and relaxed. The change in the work of separation is the guest's energy on the faces less that in its lowest form at the boundary (Rice and Wang's measure), so a positive one strengthens it and a negative one embrittles it. This is ideal brittle parting, with no plasticity, and it matters only as far as the guest gathers there. r²SCAN relaxed 2 of the potential's forms on the faces.", "lab_check": "Too few measurements could be compared to pass or fail our changes to cohesion in conducting compounds. r²SCAN had the right sign for 0 of 2 guests that mechanical tests find to strengthen NiAl's boundaries, or for 2 of 2 with the guest left where the cut finds it. No other compound was checked.", "with_the_guest_in_its_lowest_form_on_or_just_under_either_face": {"form": "added, 0.6 Å beyond the outermost plane of a face that ends in N and Ti", "r²SCAN": {"guest_to_neighbours_A": {"Ti": [1.91, 1.93], "N": [2.61, 2.88, 2.88, 2.89, 2.89, 2.98]}, "largest_move_of_the_host_A": 0.15, "guest_Bader_charge_e": -0.6, "change_in_work_function_eV": 0.33, "segregation_energy_eV": -3.23}, "change_in_work_of_separation_eV_per_guest": {"r²SCAN": -0.44, "PBEsol": -0.37, "RPBE": -0.45}, "at_this_coverage": {"r²SCAN": {"J_m2": -0.09, "percent_of_the_clean_work": -3.2}}, "agreement": "The methods agree on the sign. In r²SCAN, PBEsol and RPBE it lowers the work of separation of the boundary. They span 0.08 eV, or 18% of the largest."}, "with_the_guest_left_where_that_cut_finds_it": "the same form"}, "structure": {"about": "The lowest form at the boundary, relaxed in r²SCAN, in Å, from the guest outwards. The boundary is normal to z.", "cell": [[8.464, 0.0, 0.0], [0.0, 9.463, 0.0], [0.0, 0.0, 26.529]], "atoms": "H 0.00 0.00 0.00; Ti 0.00 -1.02 -1.50; Ti 0.00 1.84 -0.52; N 0.00 1.94 1.49; N 0.00 0.87 -2.38; N 0.00 -1.00 2.41; N -2.13 -1.04 -1.44; N 2.13 -1.04 -1.44; N -2.12 1.87 -0.51; N 2.13 1.87 -0.51; N 0.00 -2.86 -0.51; Ti 0.00 -2.71 1.49; Ti -2.13 0.78 -2.31; Ti 2.13 0.78 -2.32; Ti -2.11 2.00 1.49; Ti 2.11 2.00 1.49; Ti 0.00 0.82 3.25; Ti -2.11 -1.04 2.53; Ti 2.11 -1.04 2.53; Ti -2.12 -2.77 -0.54; Ti 2.12 -2.77 -0.54; N -2.11 -2.80 1.46; N 2.12 -2.80 1.46; N 0.00 -2.00 -3.33; N 0.00 3.67 -1.42; N -2.11 0.91 3.28; N 2.12 0.91 3.28; Ti 0.00 -0.06 -4.28; Ti 0.00 2.73 -3.36; Ti -2.08 -2.01 -3.35; Ti 2.09 -2.01 -3.35; Ti 0.00 3.69 2.52; Ti -2.08 3.64 -1.56; Ti 2.08 3.64 -1.56; Ti 0.00 -3.93 -2.29; Ti -4.23 -1.09 -1.59; Ti -4.23 1.97 -0.54; Ti 0.00 -1.97 4.31; N -2.11 -0.09 -4.26; N 2.12 -0.09 -4.26; N -2.11 2.75 -3.31; N 2.12 2.75 -3.31; N -4.23 1.92 1.46; N -2.12 3.74 2.36; N 2.12 3.74 2.36; N -4.23 0.87 -2.33; N -4.23 -1.00 2.36; N -2.11 -3.87 -2.33; N 2.12 -3.87 -2.33; N 0.00 -3.82 3.28; N 0.00 2.79 4.27; N -4.23 -2.85 -0.51; N -2.11 -1.95 4.27; N 2.12 -1.95 4.27; N 0.00 -0.05 5.21; Ti -4.23 -2.73 1.49; Ti -4.23 0.81 3.25; Ti -2.11 -3.92 3.25; Ti 2.12 -3.92 3.25; Ti -2.12 2.77 4.30; Ti 2.12 2.77 4.30; N 0.00 1.81 -5.25; Ti -2.11 -0.01 5.22; Ti 2.12 -0.01 5.22; N -4.23 -1.99 -3.32; N -4.23 3.69 -1.41; Ti -2.11 1.83 -5.19; Ti 2.11 1.83 -5.19; Ti 0.00 -2.91 -5.20; Ti -4.23 -0.05 -4.28; Ti -4.23 2.73 -3.35; Ti -4.23 3.69 2.52; Ti -4.23 -3.96 -2.29; N 0.00 -1.03 -6.17; N 0.00 4.64 -4.26; Ti -4.23 -1.97 4.30; N -2.11 -2.92 -5.25; N 2.12 -2.92 -5.25; Ti 0.00 1.86 6.14; N -4.23 -3.83 3.28; Ti -2.12 -1.02 -6.16; Ti 2.12 -1.02 -6.16; N -4.23 2.78 4.26; Ti -2.12 4.68 -4.27; Ti 2.12 4.68 -4.27; N -4.23 -0.05 5.21; N -2.11 1.84 6.19; N 2.12 1.84 6.19; N 0.00 -2.89 6.20; N -4.23 1.81 -5.25; Ti 0.00 4.72 5.22; Ti -2.12 -2.87 6.14; Ti 2.12 -2.87 6.14; Ti 0.00 0.86 -7.13; Ti 0.00 -1.00 7.11; Ti 0.00 3.70 -6.17; Ti -4.23 -2.91 -5.19; N -2.11 4.68 5.21; N 2.12 4.68 5.21; N -2.11 0.87 -7.07; N 2.12 0.87 -7.07; N -2.11 -1.00 7.11; N 2.12 -1.00 7.11; N -2.11 3.71 -6.16; N 2.12 3.71 -6.16; N -4.23 -1.03 -6.16; N -4.23 4.65 -4.25; Ti -4.23 1.86 6.14; N 0.00 3.74 7.11; N -4.23 -2.89 6.20; N 0.00 -3.86 -7.08; N 0.00 0.90 8.02; Ti -4.23 4.72 5.22; Ti 0.00 -2.00 -8.05; Ti -2.11 3.74 7.11; Ti 2.12 3.74 7.11; Ti -4.23 -1.00 7.11; Ti -4.23 0.86 -7.13; Ti -4.23 3.71 -6.16; Ti -2.11 -3.87 -7.13; Ti 2.12 -3.87 -7.13; Ti -2.11 0.88 8.08; Ti 2.12 0.88 8.08; N 0.00 2.77 -8.07; N -2.11 -1.96 -8.07; N 2.12 -1.96 -8.07; Ti -2.12 2.73 -8.05; Ti 2.12 2.73 -8.05; Ti 0.00 -3.85 8.08; N 0.00 -0.06 -9.01; N -4.23 3.74 7.11; N -4.23 -3.86 -7.07; N -4.23 0.90 8.02; N -2.11 -3.84 8.02; N 2.12 -3.84 8.02; N 0.00 -1.94 9.01; Ti -2.11 -0.04 -8.97; Ti 2.12 -0.04 -8.97; Ti -4.23 -2.00 -8.04; Ti 0.00 2.75 8.99; Ti -2.11 -1.98 8.99; Ti 2.12 -1.98 8.99; N -4.23 2.77 -8.06; N -2.11 2.79 9.01; N 2.12 2.79 9.01; Ti -4.23 -3.85 8.08; Ti 0.00 -0.02 9.92; N -4.23 -0.06 -9.01; Ti 0.00 4.69 -8.97; N -4.23 -1.94 9.01; N -2.11 -0.04 9.95; N 2.12 -0.04 9.95; Ti 0.00 1.92 -10.02; Ti -4.23 2.75 8.99; N -2.11 4.67 -9.01; N 2.12 4.67 -9.01; N -2.11 1.82 -9.98; N 2.12 1.82 -9.98; N 0.00 -2.91 -9.99; Ti -2.11 -2.81 -10.02; Ti 2.12 -2.81 -10.02; Ti -4.23 -0.03 9.92; Ti 0.00 -0.96 -10.75; Ti -4.23 4.69 -8.97; N 0.00 4.69 9.95; Ti -4.23 1.92 -10.02; N 0.00 1.83 10.93; N -2.11 -1.00 -10.91; N 2.12 -1.00 -10.91; Ti -2.11 4.71 9.92; Ti 2.12 4.71 9.92; N -4.23 -2.91 -9.98; Ti 0.00 -2.81 10.97; Ti -2.11 1.92 10.97; Ti 2.12 1.92 10.97; N -2.11 -2.90 10.93; N 2.12 -2.90 10.93; N 0.00 3.73 -10.91; Ti -2.11 3.77 -10.75; Ti 2.12 3.77 -10.75; Ti -4.23 -0.96 -10.75; N -4.23 4.69 9.95; N 0.00 0.82 -11.81; N -4.23 1.83 10.93; N 0.00 -1.00 11.86; Ti -2.11 -0.95 11.69; Ti 2.12 -0.95 11.69; Ti -2.11 0.73 -11.78; Ti 2.12 0.73 -11.78; Ti -4.23 -2.81 10.97; N -4.23 3.73 -10.91; Ti 0.00 3.78 11.69; Ti 0.00 -4.00 -11.78; N -4.23 0.82 -11.81; N -2.11 3.73 11.86; N 2.12 3.73 11.86; N -2.11 -3.91 -11.81; N 2.12 -3.91 -11.81; N -4.23 -1.00 11.86; Ti 0.00 0.73 12.72; N -2.11 0.82 12.76; N 2.12 0.82 12.76; Ti -4.23 3.78 11.69; Ti -4.23 -4.00 -11.78; N 0.00 -3.91 12.76; Ti -4.23 0.73 12.72; Ti -2.11 -4.00 12.72; Ti 2.12 -4.00 12.72; N -4.23 -3.91 12.76"}, "run_times": ["relaxations with the learned potential PET-MAD, which propose the guest's sites, 4 runs (128 to 208 atoms): 122 to 402 s each on 16 vCPUs (AMD EPYC, Intel Xeon).", "r²SCAN relaxation, 8 runs (128 to 209 atoms): 115 to 758 s each on 8 vCPUs (AMD EPYC, AMD EPYC 9755, Intel Xeon 6975P-C).", "r²SCAN single point, with a search for lower electronic states, in the DFT code (128 atoms): 31 s on one H200.", "r²SCAN single point, with a search for lower electronic states, in the DFT code, 4 runs (129 to 209 atoms): 30 to 80 s each on one H100.", "PBEsol stresses of the perfect crystal, for its lattice, in the DFT code (2 atoms): 5 s on 16 vCPUs (AMD EPYC).", "PBEsol single point, with a search for lower electronic states, in the DFT code, 4 runs (129 to 209 atoms): 19 to 50 s each on one H100.", "PBEsol single point, with a search for lower electronic states, in the DFT code (128 atoms): 26 s on one H200.", "RPBE stresses of the perfect crystal, for its lattice, in the DFT code (2 atoms): 5 s on 16 vCPUs (AMD EPYC).", "RPBE single point, with a search for lower electronic states, in the DFT code, 4 runs (129 to 209 atoms): 19 to 40 s each on one H100.", "RPBE single point, with a search for lower electronic states, in the DFT code (128 atoms): 25 s on one H200.", "r²SCAN single point, with a search for lower electronic states, in the DFT code, 4 runs (208 to 209 atoms): 1,049 to 3,373 s each on 16 vCPUs (AMD EPYC, Intel Xeon).", "PBEsol single point, with a search for lower electronic states, in the DFT code (208 atoms): 1,043 s on 16 vCPUs (AMD EPYC).", "RPBE single point, with a search for lower electronic states, in the DFT code (208 atoms): 702 s on 16 vCPUs (AMD EPYC).", "r²SCAN relaxation, 3 runs (208 to 209 atoms): 19 to 23 s each on one H100.", "r²SCAN relaxation (208 atoms): 862 s on 16 vCPUs (AMD EPYC 9755).", "r²SCAN single point, with a search for lower electronic states, in the DFT code, in which at least one calculation stopped for want of memory: 200 s on 16 vCPUs (AMD EPYC 9755)."]}